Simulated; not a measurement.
{"formula": "Cs3OCl", "space_group": "Pnma", "property": "Seebeck coefficient against doping and temperature", "of": {"carriers": "electrons"}, "method": {"name": "Boltzmann equation at a constant relaxation time, on HSE06's bands with spin–orbit coupling, as our own script fitted them to its levels and r²SCAN's", "program": "The DFT code and BoltzTraP2 26.3.1", "known_error": "In our only tests with gaps over 1 eV in r²SCAN, on three oxides and TiCoSb, whose gaps reach 2.2 eV, it fell short of all 14 measured coefficients, typically by a third. Our checks add no k-points between the lines that a note describes, so a value can occasionally be off by several times what they show, above all where many bands cross near an edge, as in a supercell."}, "notes": ["Each mass is that of one parabolic band with as many electrons and the same conductivity or Seebeck coefficient.", "The values without an axis are for grains of all orientations side by side.", "While one sign of carrier conducts, the coefficient depends on how the relaxation time changes with energy, and not on its length. The second set of values has scattering in proportion to the density of states, which in doped crystals missed measurements by more, nearly always falling short, and sometimes had the wrong sign.", "The highest power factor is sought among the dopings of 10¹⁷ to 10²¹ per cm³ that give the coefficient the carriers' own sign, and leave the Fermi level within 0.5 eV of the gap.", "Doping only moves the Fermi level in the static crystal's bands, which is crude at 10²¹ per cm³. Phonon drag and polarons are left out, and whether the crystal can be so doped or so heated isn't calculated.", "The remaining notes are on the crystal's structure and ground state.", "The gap in r²SCAN+rVV10 is typically 20 to 30% too narrow, by our tests."], "caution": "Some of these results are doubtful; see the notes after them.", "structure": {"cell": {"a": 9.389, "b": 4.379, "c": 16.178}, "sites": [["Cs", "4c", 0.0301, 0.25, 0.1006], ["Cs", "4c", 0.1714, 0.25, 0.5007], ["Cs", "4c", 0.2875, 0.25, 0.7894], ["O", "4c", 0.1639, 0.25, 0.9377], ["Cl", "4c", 0.4237, 0.25, 0.1708]], "relaxed_in": "r²SCAN+rVV10", "starting_structure": "a measured one from the Crystallography Open Database"}, "values": {"net_doping_per_cm3": [1e+18, 1e+19, 1e+20, 1e+21], "seebeck_coefficient_microvolt_per_K": {"300 K": [-366, -179, -56, null], "600 K": [-459, -265, -104, null], "900 K": [-515, -319, -142, null]}, "seebeck_coefficient_with_scattering_by_density_of_states_microvolt_per_K": {"300 K": [-319, -138, -37, null], "600 K": [-409, -218, -70, null], "900 K": [-461, -267, -95, null]}, "seebeck_coefficient_by_axis_microvolt_per_K": {"a": {"300 K": [-365, -179, -54, null], "600 K": [-458, -264, -99, null], "900 K": [-511, -315, -137, null]}, "b": {"300 K": [-366, -180, -58, null], "600 K": [-461, -268, -108, null], "900 K": [-521, -326, -152, null]}, "c": {"300 K": [-365, -178, -57, null], "600 K": [-457, -264, -105, null], "900 K": [-512, -316, -137, null]}}, "conductivity_over_relaxation_time_1e18_per_ohm_m_s": {"300 K": [0.074, 0.73, 6.8, null], "600 K": [0.071, 0.71, 6.8, null], "900 K": [0.069, 0.69, 6.7, null]}, "conductivity_over_relaxation_time_by_axis_1e18_per_ohm_m_s": {"a": {"300 K": [0.073, 0.72, 6.8, null], "600 K": [0.07, 0.7, 6.6, null], "900 K": [0.067, 0.67, 6.3, null]}, "b": {"300 K": [0.076, 0.75, 7.2, null], "600 K": [0.074, 0.74, 7.3, null], "900 K": [0.073, 0.73, 7.2, null]}, "c": {"300 K": [0.073, 0.72, 6.5, null], "600 K": [0.07, 0.69, 6.6, null], "900 K": [0.067, 0.67, 6.4, null]}}, "fermi_level_above_the_conduction_band_bottom_eV": {"300 K": [-0.04, 0.03, 0.2, null], "600 K": [-0.14, -0.01, 0.19, null], "900 K": [-0.27, -0.08, 0.17, null]}, "conductivity_mass_in_electron_masses": {"300 K": [0.38, 0.39, 0.41, null], "600 K": [0.4, 0.4, 0.41, null], "900 K": [0.41, 0.41, 0.42, null]}, "seebeck_mass_in_electron_masses": {"300 K": [0.37, 0.37, 0.41, null], "600 K": [0.38, 0.39, 0.41, null], "900 K": [0.39, 0.4, 0.41, null]}, "highest_power_factor_over_relaxation_time_1e10_W_per_m_K2_s": {"300 K": 2.5, "600 K": 7.5, "900 K": 14}, "doping_at_that_power_factor_per_cm3": {"300 K": 2e+19, "600 K": 8e+19, "900 K": 1e+20}, "seebeck_coefficient_at_that_power_factor_microvolt_per_K": {"300 K": -131, "600 K": -119, "900 K": -135}, "gap_of_these_bands_eV": 3.05}, "ground_state": {"method": "r²SCAN+rVV10", "program": "dft", "energy_above_hull_meV_per_atom": 0, "magnetic_order": "none"}, "notes_on_the_results": {"notes": ["The bands are r²SCAN's, corrected by a fit to HSE06's own levels at 46 k-points. Near the edges the fit misses a point that is left out of it by about 6 meV, on average.", "The bands have a gap of 3.05 eV, against a gap of 2.39 eV in r²SCAN with spin–orbit coupling.", "The sums count the calculated bands' states within 1.2 eV of the band edges, with BoltzTraP2's limit on the Fermi function's argument (fd._FD_XMAX) set to 60. For the second set, our script finds the mean squared velocity at each energy in bins of 0.005 meV, on up to eight randomly shifted k-meshes.", "BoltzTraP2 interpolated the bands from 369 k-points that symmetry leaves distinct, and misses further points near the edges by about 1 meV. The crystal's lattice planes lie up to 16.2 Å apart, so each k-point near a band edge was put on a line of 16 across the zone, at right angles to those planes. As a check, the sums were repeated with lines of half as many, and with a Fourier series that is smoother from one line to the next, each time with other random shifts. That changes the given tables of Seebeck coefficients and conductivities by 5% or less, with a coefficient's size taken as at least 86 μV/K and at most 500.", "A null Seebeck coefficient at one doping is where the Fermi level would lie over 0.5 eV beyond the gap, which wasn't calculated.", "The remaining notes are on the crystal's structure and ground state.", "Learned potentials relaxed some other structures of this formula and put them higher, and DFT didn't calculate them, so one may still be lower."]}, "run_times": {"this_property": ["r²SCAN single point (20 atoms, 16 k-points): 17 s on 4 vCPUs (AMD EPYC).", "r²SCAN single point (20 atoms, 72 k-points): 11 s on 16 vCPUs (AMD EPYC).", "r²SCAN single point with band energies, 2 runs (20 atoms, 16 k-points): 9 s (bands at 15 k-points) and 15 s (bands at 46 k-points) on 16 vCPUs (AMD EPYC).", "r²SCAN+SOC single point with band energies, 6 runs (20 atoms, 16 k-points): from 12 s (bands at 4 k-points) to 55 s (bands at 73 k-points) on 16 vCPUs, summing to 3.2 min.", "Gaussian-process model of a hybrid's correction to the bands, 4 runs: 1 to 2 s each on 4 vCPUs (AMD EPYC), summing to 6 s.", "HSE06+SOC single point with band energies, 3 runs (20 atoms, 6 k-points, light settings): from 4.0 min (bands at 18 k-points) to 5.7 min (bands at 12 k-points) on 32 vCPUs (Intel Xeon), summing to 14 min.", "r²SCAN+SOC single point with band energies, 4 runs (20 atoms, 16 k-points, bands at 72 k-points): 2.4 to 4.5 min each on 16 vCPUs (Intel Xeon), summing to 13 min.", "BoltzTraP2, band interpolation and Boltzmann transport, 3 runs (20 atoms, 20 bands): from 14 s (199 irreducible k-points) to 29 s (369 irreducible k-points) on 4 vCPUs (AMD EPYC), summing to 67 s.", "Together these used 12 vCPU-hours."]}}